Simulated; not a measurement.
{"formula": "LaNi9In2", "space_group": "P4/mbm", "property": "orbital make-up of the electronic states", "method": {"name": "r²SCAN, with Löwdin's projections of the states", "program": "our DFT code", "known_error": "In our tests on 61 crystals, our DFT code and VASP agreed within 0.05 eV on a centre and 1 point on a share nine times in ten, but another choice of orbitals often changes a share by 10 to 60% of itself, and typically moves a centre by 0.1 eV, or by 0.3 for an early metal's d and 0.7 for a metal's p."}, "notes": ["Our DFT code projects the states on free atoms' orbitals, made orthogonal by Löwdin's method, and our own script averages over energy, so counts and shares are approximate.", "A shell's centre is the mean energy of the middle 80% of its filled states, over all its element's atoms, and its marks are the means around their 10% and 90% points. Its count includes its share of the bonds, so a formally empty shell has one too.", "Energies are from the Fermi level, and states are counted down to −12 eV, or −17 for La 5d, In 5s and In 5p. A shell may have gaps between its marks, so its centre is a mean and needn't be a level. Weight in a distant band can pull a mark far out, and the centre too.", "Densities of states are of both spins, and are converged to about 5%, except beside narrow peaks and in dips. Those at the Fermi level are averaged over about 0.1 eV, so beside a steep edge they take in its tail.", "The rest of the states lies in shells that aren't named, such as most elements' outer s, or in no orbital, as between the atoms. Most metals' empty p shells aren't projected on, so their neighbours' counts and shares take in part of that weight.", "The d shell of La is wide enough to take in part of the neighbours' states, so its weight in the filled states and at the Fermi level can be too high.", "The f shell of La is empty in the free atom, so its count is mixed in from other states, and its weight in the filled states and at the Fermi level depends much on the projection.", "These states are calculated without spin–orbit coupling, which would split In 5p.", "The remaining notes are on the crystal's structure and ground state.", "r²SCAN can give a metal moments that are too large, or that the real one lacks, and can choose the wrong order."], "values": {"filled_shells": {"La 5d": {"electrons_per_atom": 2.5, "centre_eV": -2.83, "lower_mark_eV": -5.9, "upper_mark_eV": -0.8}, "La 4f": {"electrons_per_atom": 0.2, "centre_eV": -1.77, "lower_mark_eV": -3.7, "upper_mark_eV": -0.4}, "Ni 3d": {"electrons_per_atom": 8.8, "centre_eV": -2.03, "lower_mark_eV": -3.7, "upper_mark_eV": -0.7}, "In 5s": {"electrons_per_atom": 1.2, "centre_eV": -6.6, "lower_mark_eV": -9.0, "upper_mark_eV": -2.2}, "In 5p": {"electrons_per_atom": 2.4, "centre_eV": -3.87, "lower_mark_eV": -7.4, "upper_mark_eV": -1.1}}, "states_at_the_fermi_level_per_eV_per_atom": 0.78, "mean_states_per_eV_per_atom_in_ranges_from_the_fermi_level": {"−1.5 to 0 eV": 1.71, "−0.3 to 0 eV": 0.8, "0 to 0.3 eV": 0.94, "0 to 1.5 eV": 0.6}, "shares_at_the_fermi_level_percent": {"Ni 3d": 77, "In 5p": 6, "La 5d": 3, "In 5s": 1, "La 4f": 1, "the rest": 11}, "states_at_the_fermi_level_per_eV_per_atom_of_its_element": {"La 5d": 0.32, "La 4f": 0.08, "Ni 3d": 0.8, "In 5s": 0.063, "In 5p": 0.27}}, "structure": {"cell": {"a": 8.23, "c": 4.892}, "sites": [["La", "2a", 0, 0, 0], ["Ni", "2c", 0, 0.5, 0.5], ["Ni", "8j", 0.0671, 0.2104, 0.5], ["Ni", "8k", 0.1756, 0.6756, 0.2543], ["In", "4g", 0.3766, 0.8766, 0]], "relaxed_in": "r²SCAN", "starting_structure": "a calculated one from the Materials Project"}, "ground_state": {"method": "r²SCAN", "program": "our DFT code", "energy_above_hull_meV_per_atom": 0, "magnetic_order": "antiferromagnetic"}, "notes_on_the_results": {"notes": ["Within 1.5 eV of the Fermi level the density of states, per eV and atom and averaged over about 0.1 eV, is highest (2.47) at −1.15 eV. Within 1.5 eV of the Fermi level it is lowest (0.31) at the upper end of that range."]}, "run_times": {"this_property": ["Our DFT code, r²SCAN single point with density of states (48 atoms, 100 k-points, 448-point k-mesh for the density of states, spin-polarised): 11 min on 16 vCPUs (AMD EPYC)."]}}